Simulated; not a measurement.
{"material": "amorphous Hf₇₀Al₃₀ oxide", "nominal_atomic_percent": {"Al": 10.53, "Hf": 24.56, "O": 64.91}, "how_its_cells_were_made": "The learned potential PET-MAD-S 1.6 cooled 6 melts of about 98 atoms (starting temperature 4000 to 4400 K) at 87 to 98 K/ps, with its pressure corrected to DFT's, to 45% of their starting temperature, and then to 300 K in a few ps. VASP, in r²SCAN+rVV10 without spin, then relaxed each glass's atoms and volume at 0 K. Springs kept the hot anions from pairing. So fast a quench leaves more disorder than a real glass has, and the composition may really crystallise or unmix.", "cell": "Number 4 of 6. One cell's values scatter about the glass's.", "atoms_in_the_cell": {"Al": 10, "Hf": 24, "O": 63}, "structure": {"method": "A learned potential's quench, last relaxed in r²SCAN+rVV10 by our DFT code.", "cubic_cell_side_angstrom": 10.476, "positions_angstrom": {"Al": [[2.96, 1.08, 9.44], [9.29, 2.24, 2.78], [6.12, 5.02, 7.3], [8.66, 2.42, 9.57], [3.25, 2.47, 1.64], [0.53, 1.16, 0.97], [0.65, 2.98, 8.96], [2.92, 7.62, 3.68], [2.33, 0.05, 3.17], [3.8, 3.95, 5.16]], "Hf": [[5.46, 1.6, 6.63], [6.26, 2.99, 3.07], [3.25, 8.51, 6.74], [0.89, 4.26, 3.17], [8.28, 5.02, 1.02], [8.37, 0.3, 7.48], [5.63, 6.07, 4.37], [0.03, 9.12, 5.61], [8.49, 9.7, 0.26], [4.26, 5.18, 1.56], [0.66, 9.07, 9.19], [2.84, 8.62, 0.85], [2.01, 1.16, 6.32], [5.41, 3.41, 9.67], [5.56, 7.55, 9.59], [6.44, 8.7, 5.94], [5.38, 10.07, 2.39], [10.24, 7.24, 2.27], [9.59, 2.61, 5.85], [1.08, 5.89, 6.05], [8.69, 5.59, 4.84], [8.21, 10.1, 3.52], [2.63, 5.87, 9.19], [8.47, 6.97, 8.17]], "O": [[6.24, 9.69, 4.17], [1.5, 10.16, 1.7], [6.62, 7.58, 7.63], [8.06, 3.26, 2.03], [6.39, 10.29, 7.2], [10.23, 0.55, 6.5], [7.76, 5.45, 6.84], [8.44, 6.35, 2.59], [1.26, 4.59, 8.68], [5.72, 2.15, 4.79], [7.26, 7.15, 4.86], [0.14, 6.09, 4.13], [7.39, 8.18, 9.92], [9.62, 2.59, 8.04], [8.82, 1.37, 4.24], [4.65, 4.27, 3.58], [3.67, 4.37, 10.12], [8.79, 5.85, 9.71], [9.83, 8.79, 3.65], [1.84, 7.35, 2.29], [9.97, 7.23, 6.51], [2.24, 1.85, 0.37], [2.57, 6.49, 7.29], [9.93, 8.33, 0.6], [1.78, 1.74, 8.28], [7.06, 4.59, 4.25], [10.41, 0.18, 10.03], [1.03, 2.51, 5.31], [1.56, 10.35, 4.71], [4.65, 7.8, 5.39], [3.64, 1.18, 2.77], [10.04, 4.61, 6.24], [2.51, 9.87, 9.72], [3.9, 6.79, 0.3], [5.58, 5.57, 8.9], [5.82, 3.33, 7.66], [6.56, 1.13, 2.41], [4.94, 3.03, 1.32], [9.23, 0.61, 1.8], [2.29, 4.82, 4.78], [3.55, 2.56, 6.16], [7.69, 1.89, 6.56], [9.26, 8.95, 8.35], [6.23, 5.32, 1.32], [0.58, 2.29, 2.48], [4.17, 8.21, 8.42], [3.81, 0.0, 6.5], [4.57, 1.64, 9.12], [2.6, 4.04, 2.11], [8.41, 9.47, 5.7], [10.18, 2.66, 10.47], [1.62, 7.44, 9.94], [10.45, 5.21, 1.63], [1.91, 7.75, 5.14], [4.8, 9.16, 0.65], [7.93, 0.79, 9.45], [7.4, 3.52, 10.02], [7.3, 9.26, 1.87], [1.41, 9.27, 7.26], [3.51, 9.16, 3.02], [4.89, 5.15, 6.0], [9.52, 3.73, 4.01], [4.27, 6.68, 3.02]]}}, "density": {"method": "The volume that VASP's r²SCAN+rVV10 gave after the learned potential's quench.", "known_error": "It was 4% from the measured density (root mean square) in 45 oxide glasses and dense films.", "g_per_cm3": 8.03}, "thermal_conductivity": {"method": "Calculated by the harmonic theory of Allen and Feldman, in r²SCAN+rVV10 without spin, by our plane-wave PAW DFT code. That relaxed the cell's atoms again at its volume, to 0.003 eV/Å, and found its force constants by perturbation theory, at 500 eV and Γ. They were interpolated to 4×4×4 wavevectors, with the long-ranged forces of the Born charges. A mode's diffusivity sums its couplings to the others by the heat flux, and we gave that sum's delta function a Gaussian's standard deviation of 1.3 meV, which is four spacings of the lower half of the modes. The modes have Bose–Einstein statistics, and the structure is frozen at every temperature. Anharmonicity, the long free paths of sound waves, any electrons' heat and a film's interfaces are left out.", "known_error": "It usually reads low, and it failed its check on films. For about 55 bulk oxide glasses at room temperature, it gave a median 0.8 of the measured value, and 0.65 to 1.1 for eight in ten. About a quarter of those were measured as diffusivities, which we multiplied by our own heat capacities. For 19 oxide and nitride films the median was 0.8 too, but that range was 0.5 to 1.6, and it predicted the changes between one laboratory's films no better than assuming none. In–Zn and In–Ga–Zn oxides read 0.45 to 0.75, and no oxide of Hf or Zr could be checked. Other temperatures are nearly unchecked, and the cold values can be much lower still, as Si₃N₄'s was at 100 K.", "at_300_k_w_per_m_k": 0.869, "along_x_y_and_z_at_300_k_w_per_m_k": [0.946, 0.864, 0.798], "by_temperature_w_per_m_k": {"100 K": 0.415, "150 K": 0.577, "200 K": 0.704, "250 K": 0.799, "300 K": 0.869, "400 K": 0.96, "500 K": 1.01, "600 K": 1.04}}, "dielectric_response": {"method": "Perturbation theory in r²SCAN+rVV10 by our DFT code, on a shifted 2×2×2 mesh, with the ions' part from the harmonic modes at Γ. One soft mode can dominate that part in a cell.", "known_error": "These weren't themselves checked against measurements. In 356 oxide cells both constants were a median 2% above those of a method in VASP, whose static constant erred by about 25% against measured oxides. That one was 1.6 to 1.8 times too high for five of nine films with much La or Zr, and only 0.4 to 0.6 of the four highest measured constants, those of Nb₂O₅, SrTa₂O₆, LaLuO₃ and a bismuth borate.", "electronic_dielectric_constant": 4.02, "static_dielectric_constant": 17.6, "mean_born_charges_e": {"Al": 2.98, "Hf": 4.88, "O": -2.33}}, "run_times": ["r²SCAN+rVV10 relaxation, perturbation theory with a field and Allen–Feldman sums in our DFT code (97 atoms): 609 s on 16 vCPUs (AMD EPYC)."]}